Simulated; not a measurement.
{"formula": "Na2AgPSe4", "space_group": "I-4", "property": "refractive index and optical absorption", "method": {"name": "r²SCAN+rVV10 by independent particles, moved to HSE06's gap, without excitons, local fields, phonons or spin–orbit coupling", "program": "dft", "known_error": "In our tests on 54 crystals with direct gaps over 1.2 eV, it missed the refractive index measured below the gap by 3% on average, while Abbe numbers were about a quarter too high, and absorption near the edge was often only half the measured."}, "notes": ["Local fields, which are strong in a molecule or a molecular ion, would lower the index most along its bonds, and can halve the birefringence.", "The onsets share the error of HSE06's gap. In our tests on 80 compounds of Cu or Ag, HSE06 missed the measured gap by 0.35 eV on average, and was usually too narrow.", "Coordinates of k are in the reciprocal axes of the conventional cell.", "The remaining notes are on the crystal's structure and ground state.", "r²SCAN+rVV10 puts Cu's and Ag's filled d levels too high, so such a compound's gap is typically 0.6 to 1.1 eV too narrow, and can close."], "caution": "Some of these results are doubtful; see the notes after them.", "values": {"refractive_index_at_long_wavelengths": 2.4, "electronic_permittivity": 5.74, "refractive_index_at_589_nm": 2.61, "refractive_index_at_589_nm_by_polarisation": {"across c": 2.68, "along c": 2.47}, "birefringence_at_long_wavelengths": 0.157, "birefringence_at_589_nm": 0.213, "abbe_number": null, "onset_of_direct_absorption_at_1_per_μm_eV": 2.08, "onset_above_band_gap_eV": 0.25, "onset_of_direct_absorption_at_10_per_μm_eV": 2.91, "direct_absorption_at_589_nm_per_μm": 1.1, "efficiency_of_an_ideal_solar_cell_0.5_μm_thick_by_direct_absorption_percent": 18.4}, "structure": {"cell": {"a": 7.344, "c": 7.401}, "sites": [["Na", "2a", 0, 0, 0], ["Na", "2c", 0, 0.5, 0.25], ["Ag", "2b", 0, 0, 0.5], ["P", "2d", 0, 0.5, 0.75], ["Se", "8g", 0.1652, 0.3117, 0.5822]], "relaxed_in": "r²SCAN+rVV10", "starting_structure": "a calculated one from the Alexandria database"}, "ground_state": {"method": "r²SCAN+rVV10", "program": "dft", "energy_above_hull_meV_per_atom": 35, "magnetic_order": "none"}, "notes_on_the_results": {"notes": ["Every transition is moved up by 0.56 eV, which makes the least direct gap 1.83 eV, as in HSE06. That is also its band gap.", "The transition across r²SCAN+rVV10's least direct gap, at the zone-boundary point k = (0, 0, 1), is forbidden or nearly so: its Kane energy 2|p|²/m is under 0.01 eV. The first transition at that point whose mean Kane energy is 1 eV or more lies 2.06 eV higher.", "Some polarisation reaches 1 per μm at 2.02 eV, and at 2.59 eV all of them do, a spread of 0.57 eV. By axis, it is first reached at 2.02 eV across c and 2.59 eV along c.", "Up to 9 eV, the mean ε₂, smoothed by 0.1 eV, has peaks of 1.8 at 3.0 eV, 7.1 at 4.5 eV, 8.4 at 5.6 eV and 7.8 at 7.6 eV.", "Light of 589 nm lies above the direct gap, so the index there is the real part of a complex one, which we haven't tested and which can change fast with the wavelength. The mean index rises by 0.1483 from 656 to 486 nm, for an Abbe number of 10.9, which doesn't count, since the crystal absorbs at or near those wavelengths.", "Sunlight (AM1.5G) offers 18.8 mA/cm² above the band gap of 1.83 eV, of which a film 500 nm thick on a mirror, with no reflection at its front, absorbs 13.1. With only the radiative loss of a perfect absorber with that gap, a film's efficiency would be 18.4%."]}, "run_times": {"this_property": ["HSE06 single point with band energies (8 atoms, 108 k-points, bands at 1 k-point): 10 s on 16 vCPUs (AMD EPYC).", "r²SCAN+rVV10 single point with independent-particle optics (8 atoms, 96 k-points, 48-point k-mesh for the optics, 90 bands, k·p interpolation between the k-points): 33 s on 4 vCPUs (Intel Xeon).", "r²SCAN+rVV10 single point with independent-particle optics (8 atoms, 96 k-points, 1 k-point for the optics, 13 empty bands): 26 s on 4 vCPUs (Intel Xeon).", "Together these used 6.6 vCPU-minutes."]}}